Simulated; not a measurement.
{"formula": "Zn2SeS", "space_group": "R3m", "property": "band gap under pressure", "method": {"name": "r²SCAN, from cells of slightly less and more volume with the shape and atoms relaxed, at 0 K", "program": "dft", "known_error": "In our tests of r²SCAN on nine mostly stiff crystals without moments, the gap's dE/d ln V was on average 1.0 eV from the measured one and its dE/dP 7 meV per GPa, though a soft crystal's error per GPa can be many times that."}, "notes": ["The remaining notes are on the crystal's structure and ground state.", "The gap in r²SCAN is typically 20 to 30% too narrow, by our tests."], "values": {"gap_slope_with_pressure_meV_per_GPa": 56.0, "gap_slope_with_log_volume_eV": -3.98, "least_direct_gap_slope_with_log_volume_eV": -3.98, "hydrostatic_bulk_modulus_GPa": 71.1}, "structure": {"cell": {"a": 3.908, "c": 19.163}, "sites": [["Zn", "3a", 0, 0, 0], ["Zn", "3a", 0, 0, 0.4926], ["Se", "3a", 0, 0, 0.6207], ["S", "3a", 0, 0, 0.1216]], "relaxed_in": "r²SCAN", "starting_structure": "a calculated one from the Materials Project"}, "ground_state": {"method": "r²SCAN", "program": "dft", "energy_above_hull_meV_per_atom": 13, "band_gap_eV": 2.03, "magnetic_order": "none"}, "notes_on_the_results": {"notes": ["With 2% less and more volume (steps of 0.02 in ln V), and the shape and atoms relaxed, the pressure changes by +1.48 and −1.36 GPa, which is a bulk modulus of 71.1 GPa. Each 1% of volume changes a by 0.34% and c by 0.33%.", "The r²SCAN gap changes by +80 meV when squeezed and by −79 meV when stretched, so dE/d ln V is −3.98 eV and dE/dP is 56.0 meV per GPa.", "The gap stays direct, so the least direct gap has nearly the same slope."]}, "run_times": {"this_property": ["r²SCAN relaxation in a fixed cell, 5 runs (4 atoms, 500 k-points): from 7 s (1 step) to 18 s (4 steps) on 4 vCPUs, summing to 60 s.", "r²SCAN single point with band energies, 3 runs (4 atoms, 108 k-points): from 6 s (bands at 35 k-points) to 7 s (bands at 46 k-points) on 4 vCPUs (AMD EPYC), summing to 19 s.", "Together these used 5.3 vCPU-minutes."]}}